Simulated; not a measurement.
{"formula": "K3Mo2Cl9", "space_group": "P6_3/m", "property": "electric field gradients and quadrupole couplings", "method": {"name": "r²SCAN+U+rVV10 (U = 2.7 eV on Mo)", "program": "dft", "known_error": "In our tests on 74 crystals, none a known magnet or with a U, 83 quadrupole couplings lay typically 10% from the measured ones, but small ones can be far off, and in four salts with nearly degenerate d orbitals Fe's Mössbauer splittings were mostly 1.6 to 3 times too large."}, "notes": ["The gradients are for atoms at rest. Vzz is the tensor's principal value of largest size. A coupling is the size of eQVzz/h, for the isotope's tabulated quadrupole moment Q (Stone, IAEA, INDC(NDS)-0833, 2021). A site's number counts its element's sites in the structure's order.", "The gradients are those of the magnetic state, whose order, uneven filling of the orbitals or slight distortion can give a site a gradient or an asymmetry that the structure's symmetry forbids. Where it makes a site's atoms differ, the largest is given. An NQR line leaves out the hyperfine field of that order, which would split it.", "The remaining notes are on the crystal's structure and ground state.", "r²SCAN+U+rVV10 can choose the wrong magnetic order, or give one to a crystal that really has none."], "caution": "The crystal's structure or ground state is in some doubt; see the notes after the results.", "structure": {"cell": {"a": 6.967, "c": 17.639}, "sites": [["K", "2a", 0, 0, 0.25], ["K", "4f", "1/3", "2/3", 0.0611], ["Mo", "4f", "1/3", "2/3", 0.6616], ["Cl", "6h", -0.0046, 0.4574, 0.25], ["Cl", "12i", 0.1245, 0.3378, 0.5868]], "relaxed_in": "r²SCAN+U+rVV10 (U = 2.7 eV on Mo)", "starting_structure": "a measured one from the Crystallography Open Database"}, "values": {"sites": {"K1": {"Vzz_1e21_V_per_m2": -0.121, "asymmetry": 0.0, "isotope": "39K", "quadrupole_coupling_size_MHz": 0.177, "highest_NQR_line_MHz": 0.088}, "K2": {"Vzz_1e21_V_per_m2": 0.99, "asymmetry": 0.0, "isotope": "39K", "quadrupole_coupling_size_MHz": 1.44, "highest_NQR_line_MHz": 0.722}, "Mo": {"Vzz_1e21_V_per_m2": -0.025, "asymmetry": 0.0, "isotope": "95Mo", "quadrupole_coupling_size_MHz": 0.013, "highest_NQR_line_MHz": 0.004}, "Cl1": {"Vzz_1e21_V_per_m2": -8.93, "asymmetry": 0.39, "Vzz_axis": "at right angles to c", "isotope": "35Cl", "quadrupole_coupling_size_MHz": 17.6, "highest_NQR_line_MHz": 9.04}, "Cl2": {"Vzz_1e21_V_per_m2": 10.9, "asymmetry": 0.05, "Vzz_axis": "towards a neighbouring Mo", "isotope": "35Cl", "quadrupole_coupling_size_MHz": 21.6, "highest_NQR_line_MHz": 10.8}}}, "ground_state": {"method": "r²SCAN+U+rVV10", "program": "dft", "energy_above_hull_meV_per_atom": 16, "magnetic_order": "antiferromagnetic"}, "notes_on_the_results": {"notes": ["By Löwdin's projections, Cl1's p orbital along the axis of Vzz holds 1.93 electrons, and the two across it 1.78 each on average; Cl2's p orbital along the axis of Vzz holds 1.69 electrons, and the two across it 1.92 each on average. These counts move charge from anions to cations, so they compare only between sites with like neighbours, and to about 0.03 electron. In our tests such counts followed large changes of a gradient, but not always those of about 10%.", "The remaining notes are on the crystal's structure and ground state.", "Its cell's c ends 6% longer than in the measured structure from which it began, which is beyond the usual error.", "The gap in r²SCAN+U+rVV10 may be too narrow, but a U on Mo or W can also open a gap in a crystal that is really a metal.", "A U works against bonds between atoms of Mo or W, and favours moments in their place: in our tests with r²SCAN, it removed the pairs of MoO₂'s measured structure, and took the real La₂Mo₂O₇ from 9 to 67 meV per atom above the hull. Here such atoms have moments and lie near enough to bond, so those moments, the structure and any gap may be false, and the crystal may seem more stable than it is."]}, "run_times": {"this_property": ["r²SCAN+U+rVV10 single point with electric field gradients (28 atoms, 108 k-points, spin-polarised): 99 s on 16 vCPUs (AMD EPYC).", "r²SCAN+U+rVV10 single point (28 atoms, 108 k-points, spin-polarised): 1.8 min on 16 vCPUs (AMD EPYC).", "Together these used 54 vCPU-minutes."]}}